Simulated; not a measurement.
{"formula": "TaCoCuGa", "space_group": "F-43m", "property": "relaxed structure and formation energy", "method": {"name": "r²SCAN", "program": "dft", "known_error": "On alloys and other crystals with few anions or none in our tests, it missed measured formation enthalpies by 0.05 eV per atom and volumes by 1.5% on average. Its competing phases and elements may have used any of our builds. Put on one zero, their energies agreed within 0.13 meV per atom in nine of ten, but about one magnetic run in fifty ended in another state."}, "notes": ["A learned potential took the relaxation's first steps, and DFT finished it. No distortion of lower symmetry was looked for, except any that an order of spins or orbitals brings, so the crystal may be unstable against one.", "The values with spin–orbit coupling rest on a further run, with no atom moved and the spins started along c. All the others leave it out.", "The hull is built from a list of measured and predicted phases of these elements, in the same method. Most of those were relaxed by a learned potential and then loosely by DFT, which in a few left the potential's cell as it was.", "In our tests the cohesive energies of 22 transition metals missed by 0.4 eV per atom on average, and a compound carries its elements' errors in proportion.", "Our list of phases has no other structure of this formula, so none was compared.", "r²SCAN puts the magnetic metals Cr, Fe and Co too low in energy beside many of their compounds, so one that has been made can seem unstable, most of all where that element is among its competing phases. In our tests, the formation energies of CoSb, Co₂P, Zr₂Co, HfCo₂, FeGe, FeSi and Cr₃Si lay about 0.1 to 0.2 eV per atom above measured ones, but those of Pt's alloys with Cr or Fe (CrPt₃, FePt, FePt₃ and Fe₃Pt) lay about as far below.", "Its gap is called direct or indirect in the zone of the magnetic cell, which is twice as large as the crystal's primitive cell and folds its bands.", "r²SCAN can choose the wrong magnetic order, or give one to a crystal that really has none."], "caution": "Some of these results are doubtful; see the notes after them.", "structure": {"cell": {"a": 5.955}, "sites": [["Ta", "4a", 0, 0, 0], ["Co", "4c", 0.25, 0.25, 0.25], ["Cu", "4d", 0.75, 0.75, 0.75], ["Ga", "4b", 0.5, 0.5, 0.5]], "relaxed_in": "r²SCAN", "before_relaxation": {"source": "a calculated one from the Open Quantum Materials Database", "space_group": "F-43m", "cell": {"a": 5.999}, "sites": [["Ta", "4a", 0, 0, 0], ["Co", "4c", 0.25, 0.25, 0.25], ["Cu", "4d", 0.75, 0.75, 0.75], ["Ga", "4b", 0.5, 0.5, 0.5]]}}, "values": {"formation_energy_eV_per_atom": -0.138, "energy_above_hull_meV_per_atom": 143, "cohesive_energy_eV_per_atom": 4.99, "band_gap_eV": 0.28, "gap_is_direct": false, "least_direct_gap_eV": 0.43, "density_g_per_cm3": 11.74, "volume_Å3_per_atom": 13.2, "magnetic_order": "antiferromagnetic", "kind_of_order_is_decided_in_this_method": true, "net_moment_μB_per_formula_unit": 0.0, "formation_energy_with_spin_orbit_eV_per_atom": -0.136, "band_gap_with_spin_orbit_eV": 0.27, "dimensions_of_bonding": 3, "is_polar": false, "nearest_neighbours_Å": {"Co–Ga": 2.58, "Ta–Co": 2.58, "Ta–Cu": 2.58}, "neighbours": {"Ta": "4 Co at 2.58 Å, 4 Cu at 2.58 Å and 6 Ga at 2.98 Å", "Co": "4 Ga at 2.58 Å, 4 Ta at 2.58 Å and 6 Cu at 2.98 Å", "Cu": "4 Ta at 2.58 Å, 4 Ga at 2.58 Å and 6 Co at 2.98 Å", "Ga": "4 Co at 2.58 Å, 4 Cu at 2.58 Å and 6 Ta at 2.98 Å"}, "lowest_mixture_of_other_formulas": [{"formula": "Co2TaGa", "space_group": "Fm-3m", "share_of_atoms": 0.5, "formation_energy_eV_per_atom": -0.37, "structure_is_from": "the Materials Project"}, {"formula": "TaCuGa", "space_group": "Cmcm", "share_of_atoms": 0.375, "formation_energy_eV_per_atom": -0.255, "structure_is_from": "our own calculations"}, {"formula": "Cu", "share_of_atoms": 0.125}], "energy_above_that_mixture_meV_per_atom": 143}, "notes_on_the_results": {"notes": ["The formation energy is relative to bcc Ta, ferromagnetic fcc Co (lower in r²SCAN than its usual form), fcc Cu and α-Ga.", "Calculated moments can open a gap as narrow as this crystal's in one that is really a metal, as r²SCAN's do in TaSe₂, though a real gap may also be wider."]}, "run_times": {"relaxation_and_ground_state": ["The learned potential PET-OMat, first guess at the structure, which DFT may not use (4 atoms): 10 s on 4 vCPUs (AMD EPYC).", "r²SCAN single point, 14 runs: from 4 s (4 atoms, 6×6×6 k-mesh, light settings) to 28 s (16 atoms, 128 k-points, spin-polarised, light settings) on 4 vCPUs (AMD EPYC), summing to 2.0 min.", "r²SCAN relaxation, 3 runs (4 atoms): from 6 s (7×7×7 k-mesh, 4 steps) to 10 s (9×9×9 k-mesh, spin-polarised, 4 steps) on 4 vCPUs (AMD EPYC), summing to 22 s.", "r²SCAN relaxation (8 atoms, 196 k-points, spin-polarised, 4 steps): 29 s on 16 vCPUs (Intel Xeon).", "r²SCAN single point with band energies, 2 runs (8 atoms, 512 k-points, spin-polarised): 12 s (bands at 68 k-points) and 16 s (bands at 150 k-points) on 16 vCPUs (AMD EPYC).", "r²SCAN single point with band energies, 2 runs (8 atoms, spin-polarised): 10 s (108 k-points, bands at 9 k-points) and 32 s (512 k-points, bands at 38 k-points) on 4 vCPUs (AMD EPYC).", "r²SCAN+SOC single point with band energies (8 atoms, 108 k-points, bands at 9 k-points): 24 s on 4 vCPUs (AMD EPYC).", "Together these used 30 vCPU-minutes."]}}